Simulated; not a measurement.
{"formula": "ZnAl2O4", "space_group": "Fd-3m", "property": "the elastic constants, and the bulk, shear and Young's moduli", "method": {"name": "small strains, starting from the crystal as relaxed in PBE", "program": "our DFT code", "run_in": "PBE", "as_run": ["Our DFT code strained the relaxed crystal, in PBE."], "in_general": "The cell is strained slightly along each independent direction, its atoms are relaxed, and the elastic constants are read from the stresses, in the ground state's own method and magnetic order. The moduli are Hill's means for a dense polycrystal at 0 K. They say how a perfect crystal gives at first, and nothing of when it yields or breaks. Our DFT code, VASP or ABINIT gives the forces and stresses, and our own scripts fit the constants to them. Outside our DFT code they also relax the atoms, and they correct VASP's stress for its cutoff."}, "notes": ["Our DFT code strained the relaxed crystal, in PBE."], "structure": {"origin_choice": 2, "cell": {"a": 8.172}, "sites": [["Zn", "8a", 0.125, 0.125, 0.125], ["Al", "16d", 0.5, 0.5, 0.5], ["O", "32e", 0.2643, 0.2643, 0.2643]], "relaxed_in": "PBE", "starting_structure": "a measured one from the Crystallography Open Database"}, "values": {"bulk_modulus_in_GPa": 188, "shear_modulus_in_GPa": 100, "Young's_modulus_in_GPa": 256}, "notes_on_the_results": {"notes": ["Elastic constants in GPa (atoms relaxed under strains of about 1%): C₁₁ = 273, C₁₂ = 146, C₄₄ = 136.", "A polycrystal, by Hill's mean: bulk modulus 188 GPa, shear modulus 100 GPa, Young's modulus 256 GPa, Poisson's ratio 0.27."]}, "run_times": {"this_calculation": ["Our DFT code, PBE relaxation in a fixed cell for the elastic constants, 3 runs (14 atoms, 5×5×5 k-mesh): from 2 s (1 step) to 13 s (5 steps) on 4 vCPUs (Intel Xeon), summing to 28 s."]}}